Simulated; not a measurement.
{"formula": "BaFeN2", "space_group": "Cmce", "property": "relaxed structure and formation energy", "method": {"name": "r²SCAN", "program": "dft", "known_error": "On compounds other than oxides and halides in our tests, it missed measured formation enthalpies by 0.06 eV per atom and volumes by 1.6% on average. Its competing phases and elements may have used any of our builds. Put on one zero, their energies agreed within 0.13 meV per atom in nine of ten, but about one magnetic run in fifty ended in another state."}, "notes": ["A learned potential took the relaxation's first steps, and DFT finished it. No distortion of lower symmetry was looked for, except any that an order of spins or orbitals brings, so the crystal may be unstable against one.", "The hull is built from a list of measured and predicted phases of these elements, in the same method. Most of those were relaxed by a learned potential and then loosely by DFT, which in a few left the potential's cell as it was.", "In our tests the cohesive energies of 22 transition metals missed by 0.4 eV per atom on average, and a compound carries its elements' errors in proportion.", "A label such as N1 counts that element's sites, in the structure's order.", "The formation energy is relative to bcc Ba, ferromagnetic bcc Fe and N₂ molecules.", "r²SCAN can choose the wrong magnetic order, or give one to a crystal that really has none."], "caution": "Some of these results are doubtful; see the notes after them.", "structure": {"cell": {"a": 5.784, "b": 11.34, "c": 7.709}, "sites": [["Ba", "8f", 0, 0.1609, 0.0619], ["Fe", "8f", 0, 0.0508, 0.6353], ["N", "8e", 0.25, 0.4002, 0.25], ["N", "8f", 0, 0.1092, 0.4111]], "relaxed_in": "r²SCAN", "before_relaxation": {"source": "a calculated one, made by putting other elements into a structure from the Materials Project or the Crystallography Open Database and relaxing it with the learned potential PET-OMat", "space_group": "Cmce", "cell": {"a": 5.798, "b": 11.361, "c": 7.738}, "sites": [["Ba", "8f", 0, 0.156, 0.0566], ["Fe", "8f", 0, 0.0506, 0.6344], ["N", "8e", 0.25, 0.4129, 0.25], ["N", "8f", 0, 0.1114, 0.4151]]}}, "values": {"formation_energy_eV_per_atom": -0.579, "energy_above_hull_meV_per_atom": 0, "cohesive_energy_eV_per_atom": 4.65, "band_gap_eV": 0.49, "gap_is_direct": false, "least_direct_gap_eV": 0.6, "density_g_per_cm3": 5.81, "volume_Å3_per_atom": 15.8, "magnetic_order": "antiferromagnetic", "kind_of_order_is_decided_in_this_method": true, "net_moment_μB_per_formula_unit": 0.0, "dimensions_of_bonding": 3, "is_polar": false, "nearest_neighbours_Å": {"Fe–N": 1.78, "Ba–N": 2.75}, "neighbours": {"Ba": "8 N (6 at 2.75 to 2.96 and 2 at 3.40 Å) and 2 Fe at 3.32 and 3.35 Å [2 more N at 3.60 Å]", "Fe": "4 N (2 at 1.78 and 2 at 1.85 Å) and 1 Fe at 2.38 Å [FeN₄ tetrahedron, angles 100 to 114°]", "N1": "2 Fe at 1.78 Å (144° apart) and 4 Ba (2 at 2.89 and 2 at 3.40 Å)", "N2": "2 Fe at 1.85 Å (80° apart) and 4 Ba (1 at 2.75, 1 at 2.86 and 2 at 2.96 Å)"}, "shortest_distances_of_other_pairs_Å": {"Ba–Ba": 3.66}, "lowest_mixture_of_other_formulas": [{"formula": "Ba2Fe2N3", "space_group": "Cmce", "share_of_atoms": 0.583, "formation_energy_eV_per_atom": -0.575, "structure_is_from": "Alexandria"}, {"formula": "BaFeN3", "space_group": "Cmcm", "share_of_atoms": 0.417, "formation_energy_eV_per_atom": -0.54, "structure_is_from": "Alexandria"}], "energy_above_that_mixture_meV_per_atom": -18}, "notes_on_the_results": {"notes": ["Through its 8 N, Ba shares faces with 6 Ba and 1 Fe, edges with 3 Fe, and corners with 4 Ba and 7 Fe. Through its 4 N, Fe shares a face with 1 Ba, edges with 3 Ba and 1 Fe, and corners with 7 Ba and 2 Fe (Fe–N–Fe 144°).", "Learned potentials relaxed some other structures of this formula and put them higher, and DFT didn't calculate them, so one may still be lower. The nearest is in space group C2/c, and is estimated to lie about 55 meV per atom higher.", "The relaxed crystal is itself among the listed phases, one built by analogy with a form of BaMnN₂.", "In its magnetic order, a distortion shifts atoms by up to 0.06 Å, which is averaged out in the structure that is given. Before that averaging, half of Fe has 4 N (2 at 1.72 and 2 at 1.82 Å) and half has 4 N (2 at 1.84 and 2 at 1.88 Å).", "The band gap is indirect, from a point near k = (0.57, 0, 0) to the zone-boundary point k = (0, 1, 0). The least direct gap lies at a point near k = (0.46, 0.01, 0.49). Here k is in the reciprocal axes of the conventional cell.", "Without a U, the gap in r²SCAN of a compound with moments on an open d shell can be several times too narrow."]}, "run_times": {"relaxation_and_ground_state": ["The learned potential PET-OMat, first guess at the structure, which DFT may not use (16 atoms): 8 s on 4 vCPUs (AMD EPYC).", "r²SCAN single point, 3 runs (16 atoms): from 14 s (192 k-points, light settings) to 33 s (45 k-points, spin-polarised) on 4 vCPUs (AMD EPYC), summing to 64 s.", "r²SCAN single point, 26 runs (spin-polarised): from 9 s (16 atoms, 160 k-points, light settings) to 40 s (16 atoms, 480 k-points) on 16 vCPUs (AMD EPYC), summing to 7.4 min.", "r²SCAN relaxation, 11 runs (spin-polarised): from 21 s (16 atoms, 160 k-points, 6 steps) to 90 s (32 atoms, 80 k-points, 10 steps) on 16 vCPUs (AMD EPYC), summing to 6.2 min.", "r²SCAN single point, 2 runs (16 atoms, 192 k-points, spin-polarised, light settings): 25 s to 4.2 min each on 16 vCPUs (AMD EPYC).", "r²SCAN single point with band energies, 4 runs (16 atoms, 160 k-points, spin-polarised): from 24 s (bands at 42 k-points) to 53 s (bands at 156 k-points) on 16 vCPUs (AMD EPYC), summing to 2.1 min.", "Together these used 5.5 vCPU-hours."]}}